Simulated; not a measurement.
{"formula": "CsCaTiF6", "space_group": "C2/m", "property": "relaxed structure and formation energy", "method": {"name": "r²SCAN+U (U = 1.4 eV on Ti)", "program": "dft", "known_error": "On oxides and halides with a U in our tests, it missed measured formation enthalpies by 0.03 eV per atom and volumes by 1% on average. Its competing phases and elements may have used any of our builds. Put on one zero, their energies agreed within 0.13 meV per atom in nine of ten, but about one magnetic run in fifty ended in another state."}, "notes": ["A learned potential took the relaxation's first steps, and DFT finished it. No distortion of lower symmetry was looked for, except any that an order of spins or orbitals brings, so the crystal may be unstable against one.", "The hull is built from a list of measured and predicted phases of these elements, in the same method. Most of those were relaxed by a learned potential and then loosely by DFT, which in a few left the potential's cell as it was.", "The energies of the metals with a U, and of O₂, F₂ and Cl₂, each have a shift that is fitted to measured formation enthalpies.", "In our tests on fluorides of Cr and Co, the method favoured the metal's higher valence by about 0.2 eV per metal atom, which bears on the energy above the hull.", "A label such as Ti1 counts that element's sites, in the structure's order.", "The formation energy is relative to bcc Cs, fcc Ca, Ti's fitted energy and F₂'s fitted energy.", "Our list of phases has no other structure of this formula, so none was compared.", "In our tests on five chlorides and bromides, the gap in r²SCAN with a U was up to 1.5 eV too narrow. We have tested no fluoride, whose gap may be several eV too narrow.", "r²SCAN+U can choose the wrong magnetic order, or give one to a crystal that really has none.", "A U can give moments to a compound with one d electron that really has none, as it does the metal SrVO₃, and VO₂, whose ions really pair.", "With a U, an order of the d orbitals can distort a crystal far more than it really does."], "caution": "Some of these results are doubtful; see the notes after them.", "values": {"formation_energy_eV_per_atom": -3.747, "energy_above_hull_meV_per_atom": 43, "band_gap_eV": 2.03, "gap_is_direct": false, "least_direct_gap_eV": 2.05, "density_g_per_cm3": 3.37, "volume_Å3_per_atom": 18.35, "magnetic_order": "ferromagnetic", "kind_of_order_is_decided_in_this_method": false, "net_moment_μB_per_formula_unit": 1.0, "dimensions_of_bonding": 3, "is_polar": false, "nearest_neighbours_Å": {"Ti–F": 1.95, "Ca–F": 2.22, "Cs–F": 3.12}, "neighbours": {"Cs": "10 F at 3.12 to 3.68 Å [1 more F at 3.84 Å]", "Ca": "6 F (2 at 2.22 and 4 at 2.26 Å) [CaF₆ octahedron, angles 80 to 100°]", "Ti1 and Ti2": "6 F at 1.95 to 2.00 Å [TiF₆ octahedron]", "F1": "2 Ti at 1.99 and 2.00 Å (157° apart) and 1 Cs at 3.52 Å", "F2": "2 Ca at 2.22 Å (125° apart) and 1 Cs at 3.12 Å", "F3 and F4": "1 Ti at 1.95 to 1.96 Å, 1 Ca at 2.26 Å and 2 Cs at 3.33 to 3.68 Å"}, "shortest_distances_of_other_pairs_Å": {"Ca–Ti": 3.85, "Ti–Ti": 3.91, "Ca–Ca": 3.93}, "lowest_mixture_of_other_formulas": [{"formula": "CsTiF4", "space_group": "P4/nmm", "share_of_atoms": 0.667, "formation_energy_eV_per_atom": -3.555, "structure_is_from": "the Materials Project"}, {"formula": "CaF2", "space_group": "Fm-3m", "share_of_atoms": 0.333, "formation_energy_eV_per_atom": -4.259, "structure_is_from": "the Materials Project"}], "energy_above_that_mixture_meV_per_atom": 43}, "structure": {"cell": {"a": 13.228, "b": 7.862, "c": 7.813, "beta": 125.59}, "sites": [["Cs", "4i", 0.3648, 0, 0.6136], ["Ca", "4e", 0.25, 0.25, 0], ["Ti", "2a", 0, 0, 0], ["Ti", "2c", 0, 0, 0.5], ["F", "4i", 0.0375, 0, 0.2868], ["F", "4i", 0.345, 0, 0.1034], ["F", "8j", 0.1239, 0.1805, 0.0963], ["F", "8j", 0.1296, 0.1717, 0.6577]], "relaxed_in": "r²SCAN+U (U = 1.4 eV on Ti)", "before_relaxation": {"source": "a calculated one from the Alexandria database", "space_group": "Imma", "cell": {"a": 7.855, "b": 7.949, "c": 10.867}, "sites": [["Cs", "4e", 0, 0.25, 0.6164], ["Ca", "4a", 0, 0, 0], ["Ti", "4c", 0.25, 0.25, 0.25], ["F", "4e", 0, 0.25, 0.2729], ["F", "4e", 0, 0.25, 0.9048], ["F", "16j", 0.2272, 0.0744, 0.1225]]}}, "notes_on_the_results": {"notes": ["The crystal's relaxation began in space group Imma with 18 atoms in the primitive cell, and didn't keep that symmetry.", "Through its 6 F, Ca shares corners with 2 Ca (Ca–F–Ca 125°) and 4 Ti. Through its 6 F, each Ti shares corners with 4 Ca and 2 Ti (Ti–F–Ti 157°). That count leaves out Cs.", "The magnetic order is undecided, since the lowest states are too close to rank with confidence.", "Occupations of the d shells' natural orbitals, out of 1 for each spin, with U = 1.4 eV on Ti: Ti1, majority 0.98, 0.20, 0.17, 0.11, 0.10 and minority 0.18, 0.16, 0.09 × 2, 0.07; Ti2, majority 0.98, 0.20, 0.17, 0.10 × 2 and minority 0.18, 0.16, 0.09 × 2, 0.07.", "The electrons with a U may settle in several states, and this is the lowest that a search found in this cell. The orbitals with a U have less symmetry than the starting structure, and the atoms were free to follow.", "The band gap is indirect, from the zone-boundary point k = (0, 0, 0.5) to Γ. Both edges of the gap belong to the majority spin. The least direct gap within one spin lies at the zone-boundary point k = (0, 0, 0.5). Here k is in the reciprocal axes of the conventional cell."]}, "run_times": {"relaxation_and_ground_state": ["The learned potential PET-MAD, first guess at the structure, which DFT may not use (18 atoms): 22 s on 4 vCPUs (AMD EPYC).", "r²SCAN+U single point (18 atoms, 3×3×3 k-mesh, spin-polarised): 18 s on 4 vCPUs (AMD EPYC).", "r²SCAN+U search for the lowest filling of the orbitals, 3 runs (18 atoms, 2×2×2 k-mesh, spin-polarised, light settings): 12 s to 8.4 min each on 4 vCPUs, summing to 9.6 min.", "r²SCAN+U single point, 14 runs (18 atoms): from 7 s (3×3×3 k-mesh, light settings) to 40 s (3×3×3 k-mesh, spin-polarised) on 4 vCPUs, summing to 3.1 min.", "r²SCAN+U single point, 7 runs (spin-polarised, light settings): from 17 s (18 atoms, 48 k-points) to 41 s (72 atoms, 12 k-points) on 16 vCPUs (Intel Xeon), summing to 2.8 min.", "r²SCAN+U relaxation, 7 runs (spin-polarised): from 11 s (18 atoms, 3×3×3 k-mesh, 3 steps) to 91 s (36 atoms, 64 k-points, 2 steps) on 16 vCPUs, summing to 5.0 min.", "r²SCAN+U single point with band energies, 2 runs (18 atoms, 128 k-points, spin-polarised): 35 s (bands at 20 k-points) and 41 s (bands at 80 k-points) on 16 vCPUs (Intel Xeon).", "Together these used 3.3 vCPU-hours."]}}